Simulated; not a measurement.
{"formula": "MnPdS2", "space_group": "R-3m", "property": "magnetic moments under pressure", "method": {"name": "r²SCAN, from cells of slightly less and more volume with the shape and atoms relaxed, at 0 K", "program": "dft", "known_error": "In our tests of r²SCAN on three strongly magnetic metals, the net moment's fall with pressure was within 12% of the measured one in two of them, but three times too small in YFe₂, and in 29 crystals whose d ln m/d ln V was 1 or more, another meta-GGA found no magnetic order in half, and typically differed by a factor of two in the rest."}, "notes": ["The remaining notes are on the crystal's structure and ground state.", "Without a U, r²SCAN can turn an insulating sulfide or selenide with moments into a metal, as r²SCAN did GaV₄S₈ in our tests, though most such metals had no gap in HSE06 either.", "r²SCAN can give a metal moments that are too large, or that the real one lacks, and can choose the wrong order."], "structure": {"cell": {"a": 3.365, "c": 21.648}, "sites": [["Mn", "3a", 0, 0, 0], ["Pd", "3b", 0, 0, 0.5], ["S", "6c", 0, 0, 0.395]], "relaxed_in": "r²SCAN", "starting_structure": "a calculated one from the Alexandria database"}, "values": {"log_moment_slope_with_log_volume": 1.42, "hydrostatic_bulk_modulus_GPa": 57.4}, "ground_state": {"method": "r²SCAN", "program": "dft", "energy_above_hull_meV_per_atom": 214, "magnetic_order": "antiferromagnetic"}, "notes_on_the_results": {"notes": ["With 2% less and more volume (steps of 0.02 in ln V), and the shape and atoms relaxed, in the same magnetic order, the pressure changes by +1.19 and −1.11 GPa, which is a bulk modulus of 57.4 GPa. Each 1% of volume changes a by 0.47% and c by 0.05%.", "The integral of the spin density's size, which is 0.94 μB per atom, changes by −2.93% when squeezed and by +2.77% when stretched, so d ln m/d ln V is 1.42."]}, "run_times": {"this_property": ["r²SCAN relaxation in a fixed cell, 5 runs (8 atoms, 675 k-points, spin-polarised): from 11 s (1 step) to 19 s (3 steps) on 16 vCPUs (AMD EPYC), summing to 76 s."]}}